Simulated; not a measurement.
{"material": "amorphous La₅₂Si₄₈ oxide", "family": "silicate, aluminate and oxynitride glasses", "design": {"Al": 0, "Mg": 0, "Sr": 0, "La": 52, "Y": 0, "Sc": 0, "Ta": 0, "Ti": 0, "nitrogen": 0}, "nominal_atomic_percent": {"La": 18.98, "Si": 17.52, "O": 63.5}, "method": "A learned potential (a NEP fitted to r²SCAN) cooled 16 melts of about 400 atoms from 3680 K at 7 K/ps in LAMMPS. Anions were kept from pairing in the melts, and any percentage of N in the name is of the anions. The densities and neighbours are the potential's, at 300 K, over the 16 that stayed amorphous. The mean coordination counts the anions around a cation, which lie within 3.2 Å of La and 2.1 Å of Si. The neighbours are counted in the same way. The rest are means over small cells, which the potential quenched faster. r²SCAN in the DFT code relaxed the atoms without spin, in a cell whose volume the potential had set, and HSE06 was run on the result. A gap lies between a cell's highest filled and lowest empty levels at Γ, so tail and defect states count. The formation energy is from the elements' crystals and O₂ and N₂ molecules, with no correction. The quench is many orders of magnitude faster than any real melt's, and the glass has no hydrogen or pores, so a deposited film may be denser or lighter. This composition may crystallise or unmix when it is really melted.", "check_against_measurements": {"summary": "This method's density was compared with 56 measurements on bulk silicate, aluminate and oxynitride glasses, of which 23 were new after the potential's last refit. It was 4% low on average and 11% low at worst, in the only glass with Ta, and a change between two glasses was off by 3.7% (root mean square). Only one glass had Ti, and every one with nitrogen also had Mg, Sr, Sc, Y or La. The number density is the same quantity over the known mean mass, so it has the same errors. No deposited film was compared, and nor was any gap, formation energy or coordination number.", "properties": {"density": {"bar": "met", "least_change_taken_as_resolved": "8%"}, "number density": {"bar": "met", "least_change_taken_as_resolved": "8%"}}}, "density_g_per_cm3": {"mean": 4.632, "standard_error": 0.01}, "atoms_per_nm3": {"mean": 67.283, "standard_error": 0.153}, "mean_coordination": {"mean": 5.729, "standard_error": 0.015}, "formation_energy_ev_per_atom": {"mean": -3.383, "standard_error": 0.006}, "r2scan_gap_ev": {"mean": 4.616, "standard_error": 0.051}, "hse06_gap_ev": {"mean": 5.816, "standard_error": 0.065}, "each_glass_density_g_per_cm3": [4.634, 4.628, 4.673, 4.677, 4.603, 4.611, 4.64, 4.518, 4.643, 4.639, 4.651, 4.649, 4.694, 4.644, 4.58, 4.623], "neighbours": {"La": {"O": {"number": 7.322, "distance_angstrom": 2.57}}, "Si": {"O": {"number": 4.0, "distance_angstrom": 1.636}}}, "small_cells": {"asked": 6, "relaxed": 6, "with_hse06": 6, "whose_relaxation_ended_early": 0, "with_crystalline_order": 0}, "run_times": ["a learned potential's quench at 7 K/ps in LAMMPS, 4 melts to a run, 4 runs (400 atoms): 2,274 to 2,333 s each on 4 vCPUs (Intel Xeon).", "a learned potential's quench of 6 small cells in LAMMPS (82 atoms): 184 s on 4 vCPUs (AMD EPYC).", "r²SCAN relaxation, 6 runs (77 to 82 atoms): 36 to 179 s each on 16 vCPUs (AMD EPYC, Intel Xeon).", "r²SCAN single point, 6 runs (77 to 82 atoms): 8 to 16 s each on 16 vCPUs (AMD EPYC, Intel Xeon).", "HSE06 single point, 6 runs (77 to 82 atoms): 20 to 63 s each on 16 vCPUs (AMD EPYC, Intel Xeon)."]}